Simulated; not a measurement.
{"material": "amorphous Si₀.₆Dy₀.₄O₁.₅₄N₀.₁₇ on GaN", "family": "amorphous insulators on GaN and silicon carbide", "design": {"channel": "GaN", "host": "Si", "guest": "Dy", "share": 0.4, "nitrogen": 0.1}, "what": "one periodic stack of amorphous Si₀.₆Dy₀.₄O₁.₅₄N₀.₁₇ and GaN(0001), with two interfaces", "formula": "Dy17Ga120H18N129O73Si26", "method": "Quenched from the melt with the learned potential PET-MAD, and partly relaxed in r²SCAN (our DFT code) with the channel's inner planes held. The barriers use this stack's line-up, HSE06 edges for the channel, and dielectric-dependent PBE0 edges for the vibrating glass. The channel is two mirrored halves, whose backs are capped with hydrogen and face each other across a gap.", "check_against_measurements": {"summary": "Barriers for holes were compared with 18 photoemission values from three groups, mostly of simple oxides on GaN. A change of insulator within one group's values was 0.63 eV off, against 1.03 eV for predicting no change, but among the metal oxides alone it was hardly better than predicting no change. Barriers for electrons failed the same check (1.6 eV off, no better than no change), and oxynitrides, the interface's own dipole and the other properties are unchecked.", "properties": {"barrier for holes": {"bar": "missed, with an error in a change of 0.63 eV, where 0.5 was allowed and predicting no change gives 1.03", "least_change_taken_as_resolved": "0.65 eV"}}, "failed": {"barrier for electrons": "an error in a change of 1.63 eV, against a bar of 0.50 and 1.60 for predicting no change"}}, "known_limit": "Against 12 measured cases on GaN and SiC, ten of this method's conduction edges were within about 0.8 eV, as often high as low. MgO's was about 3 eV too low, and that of an oxide of Al and Ti 1.5 eV too high. So a change in the barrier for electrons between insulators was no better than predicting none. Where our DFT code holds a lanthanide's 4f shell in the core, it uses pslibrary's PAW files with an added f projector. That projector was set by agreement with VASP, so a repeat in VASP isn't wholly independent.", "caveats": ["The learned potential treated Dy as Y. DFT has Dy with its 4f shell in the core, so the edges leave out any 4f levels.", "By our own rule, a cell is partly crystallised if its cations' strongest Bragg peak is over half a perfect crystal's. Glassy ones have 0.15 to 0.4 of it, and some lie between.", "The hybrid's gaps of these glasses can miss those of real films by about 2 eV either way. Silica's is 9.9 eV against a measured 8.9 (Afanas'ev and Stesmans, 2000), and MgO's barriers on GaN are 2.3 eV for holes and 0.1 for electrons, against a measured 1.2 and 2.8 (Supardan and colleagues, 2019)."], "against_photoemission": "This very pair wasn't compared. In the check's SiO₂ on GaN, the barrier for holes is within 0.1 eV of the median of 2 series of measurements (whose values span 1.2 eV). Nitrogen moves the valence edge, and this design may miss by another amount.", "quench_ps": 13.8, "partly_crystallised": false, "strongest_bragg_peak_of_the_cations": 0.225, "barriers_ev": {"electrons": 3.13, "holes": 0.44}, "r2scan_gap_at_one_k_point_ev": 0.819, "largest_force_left_ev_angstrom": 0.121, "structure_from_learned_potential": {"lattice_angstrom": [[9.567, 5.524, 0.0], [-9.567, 5.524, 0.0], [0.0, 0.0, 46.676]], "sites_fractional": [["Ga", 0.0035, 0.4998, 0.6044], ["Ga", 0.1668, 0.8329, 0.6028], ["Ga", 0.0011, 0.0035, 0.6], ["Ga", 0.1706, 0.3358, 0.6006], ["Ga", 0.3358, 0.6774, 0.6028], ["Ga", 0.3338, 0.1637, 0.6008], ["Ga", 0.4969, 0.5009, 0.6016], ["Ga", 0.6658, 0.8334, 0.598], ["Ga", 0.5042, 0.0083, 0.5981], ["Ga", 0.6691, 0.3417, 0.5987], ["Ga", 0.8343, 0.6717, 0.6015], ["Ga", 0.8335, 0.1708, 0.6005], ["N", 0.1661, 0.6667, 0.5883], ["N", 0.332, 0.9978, 0.5872], ["N", 0.1682, 0.1674, 0.5864], ["N", 0.3345, 0.5086, 0.5887], ["N", 0.5013, 0.8386, 0.5867], ["N", 0.4967, 0.3351, 0.5877], ["N", 0.6654, 0.6649, 0.5864], ["N", 0.8338, 0.0026, 0.5876], ["N", 0.67, 0.1743, 0.5851], ["N", 0.8407, 0.5081, 0.5885], ["N", 0.002, 0.8364, 0.5884], ["N", 0.003, 0.3347, 0.5881], ["Ga", 0.1663, 0.6662, 0.5464], ["Ga", 0.3323, 0.9992, 0.5453], ["Ga", 0.167, 0.1669, 0.5451], ["Ga", 0.3336, 0.5017, 0.5461], ["Ga", 0.4992, 0.8333, 0.545], ["Ga", 0.4991, 0.3335, 0.5454], ["Ga", 0.6666, 0.6655, 0.545], ["Ga", 0.8339, 0.001, 0.5452], ["Ga", 0.6674, 0.1675, 0.5443], ["Ga", 0.8358, 0.5018, 0.546], ["Ga", 0.0007, 0.8335, 0.5459], ["Ga", 0.0006, 0.3342, 0.546], ["N", 0.0, 0.5, 0.5318], ["N", 0.1667, 0.8333, 0.5318], ["N", 0.0, 0.0, 0.5318], ["N", 0.1667, 0.3333, 0.5318], ["N", 0.3333, 0.6667, 0.5318], ["N", 0.3333, 0.1667, 0.5318], ["N", 0.5, 0.5, 0.5318], ["N", 0.6667, 0.8333, 0.5318], ["N", 0.5, 0.0, 0.5318], ["N", 0.6667, 0.3333, 0.5318], ["N", 0.8333, 0.6667, 0.5318], ["N", 0.8333, 0.1667, 0.5318], ["Ga", 0.0, 0.5, 0.4898], ["Ga", 0.1667, 0.8333, 0.4898], ["Ga", 0.0, 0.0, 0.4898], ["Ga", 0.1667, 0.3333, 0.4898], ["Ga", 0.3333, 0.6667, 0.4898], ["Ga", 0.3333, 0.1667, 0.4898], ["Ga", 0.5, 0.5, 0.4898], ["Ga", 0.6667, 0.8333, 0.4898], ["Ga", 0.5, 0.0, 0.4898], ["Ga", 0.6667, 0.3333, 0.4898], ["Ga", 0.8333, 0.6667, 0.4898], ["Ga", 0.8333, 0.1667, 0.4898], ["N", 0.1667, 0.6667, 0.4761], ["N", 0.3333, 1.0, 0.4761], ["N", 0.1667, 0.1667, 0.4761], ["N", 0.3333, 0.5, 0.4761], ["N", 0.5, 0.8333, 0.4761], ["N", 0.5, 0.3333, 0.4761], ["N", 0.6667, 0.6667, 0.4761], ["N", 0.8333, 1.0, 0.4761], ["N", 0.6667, 0.1667, 0.4761], ["N", 0.8333, 0.5, 0.4761], ["N", 0.0, 0.8333, 0.4761], ["N", 1.0, 0.3333, 0.4761], ["Ga", 0.1667, 0.6667, 0.4342], ["Ga", 0.3333, 1.0, 0.4342], ["Ga", 0.1667, 0.1667, 0.4342], ["Ga", 0.3333, 0.5, 0.4342], ["Ga", 0.5, 0.8333, 0.4342], ["Ga", 0.5, 0.3333, 0.4342], ["Ga", 0.6667, 0.6667, 0.4342], ["Ga", 0.8333, 1.0, 0.4342], ["Ga", 0.6667, 0.1667, 0.4342], ["Ga", 0.8333, 0.5, 0.4342], ["Ga", 0.0, 0.8333, 0.4342], ["Ga", 1.0, 0.3333, 0.4342], ["N", 0.0, 0.5, 0.4205], ["N", 0.1667, 0.8333, 0.4205], ["N", 0.0, 0.0, 0.4205], ["N", 0.1667, 0.3333, 0.4205], ["N", 0.3333, 0.6667, 0.4205], ["N", 0.3333, 0.1667, 0.4205], ["N", 0.5, 0.5, 0.4205], ["N", 0.6667, 0.8333, 0.4205], ["N", 0.5, 0.0, 0.4205], ["N", 0.6667, 0.3333, 0.4205], ["N", 0.8333, 0.6667, 0.4205], ["N", 0.8333, 0.1667, 0.4205], ["Ga", 0.0, 0.5, 0.3785], ["Ga", 0.1667, 0.8333, 0.3785], ["Ga", 0.0, 0.0, 0.3785], ["Ga", 0.1667, 0.3333, 0.3785], ["Ga", 0.3333, 0.6667, 0.3785], ["Ga", 0.3333, 0.1667, 0.3785], ["Ga", 0.5, 0.5, 0.3785], ["Ga", 0.6667, 0.8333, 0.3785], ["Ga", 0.5, 0.0, 0.3785], ["Ga", 0.6667, 0.3333, 0.3785], ["Ga", 0.8333, 0.6667, 0.3785], ["Ga", 0.8333, 0.1667, 0.3785], ["N", 0.1667, 0.6667, 0.3648], ["N", 0.3333, 1.0, 0.3648], ["N", 0.1667, 0.1667, 0.3648], ["N", 0.3333, 0.5, 0.3648], ["N", 0.5, 0.8333, 0.3648], ["N", 0.5, 0.3333, 0.3648], ["N", 0.6667, 0.6667, 0.3648], ["N", 0.8333, 1.0, 0.3648], ["N", 0.6667, 0.1667, 0.3648], ["N", 0.8333, 0.5, 0.3648], ["N", 0.0, 0.8333, 0.3648], ["N", 1.0, 0.3333, 0.3648], ["H", 0.3333, 1.0, 0.343], ["H", 0.1667, 0.1667, 0.343], ["H", 0.3333, 0.5, 0.343], ["H", 0.5, 0.8333, 0.343], ["H", 0.6667, 0.6667, 0.343], ["H", 0.6667, 0.1667, 0.343], ["H", 0.8333, 0.5, 0.343], ["H", 0.0, 0.8333, 0.343], ["H", 1.0, 0.3333, 0.343], ["Ga", 0.9996, 0.5002, 0.9979], ["Ga", 0.168, 0.8371, 0.9963], ["Ga", 0.9912, 0.9931, 0.0016], ["Ga", 0.1564, 0.3239, 0.0003], ["Ga", 0.3307, 0.667, 0.0063], ["Ga", 0.3266, 0.1656, 0.0], ["Ga", 0.4969, 0.4977, 0.0009], ["Ga", 0.6594, 0.8255, 0.0006], ["Ga", 0.5038, 0.0044, 0.9981], ["Ga", 0.6654, 0.334, 0.0002], ["Ga", 0.8286, 0.663, 0.0011], ["Ga", 0.8325, 0.1685, 0.0011], ["N", 0.1646, 0.6692, 0.0131], ["N", 0.3353, 0.0012, 0.0118], ["N", 0.1598, 0.161, 0.0151], ["N", 0.3272, 0.4959, 0.0124], ["N", 0.4963, 0.8361, 0.0138], ["N", 0.4947, 0.3291, 0.0141], ["N", 0.6629, 0.6614, 0.0153], ["N", 0.8262, 0.9971, 0.0137], ["N", 0.6644, 0.1675, 0.0137], ["N", 0.8343, 0.4993, 0.0137], ["N", 0.9982, 0.829, 0.0129], ["N", 0.998, 0.3352, 0.014], ["Ga", 0.1643, 0.6672, 0.0556], ["Ga", 0.3338, 1.0, 0.0545], ["Ga", 0.1662, 0.1658, 0.0562], ["Ga", 0.3327, 0.498, 0.0561], ["Ga", 0.5011, 0.8357, 0.0562], ["Ga", 0.4994, 0.3321, 0.0557], ["Ga", 0.6667, 0.666, 0.0563], ["Ga", 0.8328, 0.9999, 0.0557], ["Ga", 0.666, 0.1669, 0.0556], ["Ga", 0.8337, 0.4997, 0.0555], ["Ga", 0.0003, 0.8326, 0.0553], ["Ga", 0.9998, 0.3341, 0.0556], ["N", 0.0, 0.5, 0.0694], ["N", 0.1667, 0.8333, 0.0694], ["N", 0.0, 0.0, 0.0694], ["N", 0.1667, 0.3333, 0.0694], ["N", 0.3333, 0.6667, 0.0694], ["N", 0.3333, 0.1667, 0.0694], ["N", 0.5, 0.5, 0.0694], ["N", 0.6667, 0.8333, 0.0694], ["N", 0.5, 0.0, 0.0694], ["N", 0.6667, 0.3333, 0.0694], ["N", 0.8333, 0.6667, 0.0694], ["N", 0.8333, 0.1667, 0.0694], ["Ga", 0.0, 0.5, 0.1113], ["Ga", 0.1667, 0.8333, 0.1113], ["Ga", 0.0, 0.0, 0.1113], ["Ga", 0.1667, 0.3333, 0.1113], ["Ga", 0.3333, 0.6667, 0.1113], ["Ga", 0.3333, 0.1667, 0.1113], ["Ga", 0.5, 0.5, 0.1113], ["Ga", 0.6667, 0.8333, 0.1113], ["Ga", 0.5, 0.0, 0.1113], ["Ga", 0.6667, 0.3333, 0.1113], ["Ga", 0.8333, 0.6667, 0.1113], ["Ga", 0.8333, 0.1667, 0.1113], ["N", 0.1667, 0.6667, 0.125], ["N", 0.3333, 1.0, 0.125], ["N", 0.1667, 0.1667, 0.125], ["N", 0.3333, 0.5, 0.125], ["N", 0.5, 0.8333, 0.125], ["N", 0.5, 0.3333, 0.125], ["N", 0.6667, 0.6667, 0.125], ["N", 0.8333, 1.0, 0.125], ["N", 0.6667, 0.1667, 0.125], ["N", 0.8333, 0.5, 0.125], ["N", 0.0, 0.8333, 0.125], ["N", 1.0, 0.3333, 0.125], ["Ga", 0.1667, 0.6667, 0.1669], ["Ga", 0.3333, 1.0, 0.1669], ["Ga", 0.1667, 0.1667, 0.1669], ["Ga", 0.3333, 0.5, 0.1669], ["Ga", 0.5, 0.8333, 0.1669], ["Ga", 0.5, 0.3333, 0.1669], ["Ga", 0.6667, 0.6667, 0.1669], ["Ga", 0.8333, 1.0, 0.1669], ["Ga", 0.6667, 0.1667, 0.1669], ["Ga", 0.8333, 0.5, 0.1669], ["Ga", 0.0, 0.8333, 0.1669], ["Ga", 1.0, 0.3333, 0.1669], ["N", 0.0, 0.5, 0.1806], ["N", 0.1667, 0.8333, 0.1806], ["N", 0.0, 0.0, 0.1806], ["N", 0.1667, 0.3333, 0.1806], ["N", 0.3333, 0.6667, 0.1806], ["N", 0.3333, 0.1667, 0.1806], ["N", 0.5, 0.5, 0.1806], ["N", 0.6667, 0.8333, 0.1806], ["N", 0.5, 0.0, 0.1806], ["N", 0.6667, 0.3333, 0.1806], ["N", 0.8333, 0.6667, 0.1806], ["N", 0.8333, 0.1667, 0.1806], ["Ga", 0.0, 0.5, 0.2226], ["Ga", 0.1667, 0.8333, 0.2226], ["Ga", 0.0, 0.0, 0.2226], ["Ga", 0.1667, 0.3333, 0.2226], ["Ga", 0.3333, 0.6667, 0.2226], ["Ga", 0.3333, 0.1667, 0.2226], ["Ga", 0.5, 0.5, 0.2226], ["Ga", 0.6667, 0.8333, 0.2226], ["Ga", 0.5, 0.0, 0.2226], ["Ga", 0.6667, 0.3333, 0.2226], ["Ga", 0.8333, 0.6667, 0.2226], ["Ga", 0.8333, 0.1667, 0.2226], ["N", 0.1667, 0.6667, 0.2363], ["N", 0.3333, 1.0, 0.2363], ["N", 0.1667, 0.1667, 0.2363], ["N", 0.3333, 0.5, 0.2363], ["N", 0.5, 0.8333, 0.2363], ["N", 0.5, 0.3333, 0.2363], ["N", 0.6667, 0.6667, 0.2363], ["N", 0.8333, 1.0, 0.2363], ["N", 0.6667, 0.1667, 0.2363], ["N", 0.8333, 0.5, 0.2363], ["N", 0.0, 0.8333, 0.2363], ["N", 1.0, 0.3333, 0.2363], ["H", 0.3333, 1.0, 0.2581], ["H", 0.1667, 0.1667, 0.2581], ["H", 0.3333, 0.5, 0.2581], ["H", 0.5, 0.8333, 0.2581], ["H", 0.6667, 0.6667, 0.2581], ["H", 0.6667, 0.1667, 0.2581], ["H", 0.8333, 0.5, 0.2581], ["H", 0.0, 0.8333, 0.2581], ["H", 1.0, 0.3333, 0.2581], ["N", 0.4679, 0.9495, 0.8869], ["Si", 0.1015, 0.0444, 0.8486], ["Si", 0.6723, 0.196, 0.6478], ["O", 0.787, 0.9921, 0.6877], ["Dy", 0.6907, 0.3648, 0.8934], ["O", 0.2238, 0.7588, 0.9068], ["O", 0.2456, 0.8822, 0.7371], ["O", 0.5599, 0.8962, 0.7166], ["O", 0.8076, 0.6977, 0.6405], ["O", 0.5128, 0.5262, 0.6419], ["O", 0.1474, 0.1478, 0.9163], ["O", 0.6456, 0.9259, 0.7851], ["O", 0.1151, 0.2677, 0.9624], ["Dy", 0.3081, 0.0558, 0.7787], ["Dy", 0.1613, 0.6432, 0.8127], ["Si", 0.0396, 0.3021, 0.8444], ["Si", 0.0526, 0.4734, 0.6768], ["O", 0.3477, 0.3935, 0.8746], ["Si", 0.2753, 0.487, 0.8822], ["Si", 0.7647, 0.2714, 0.7075], ["N", 0.9937, 0.6832, 0.7981], ["Si", 0.3354, 0.7824, 0.8812], ["O", 0.6345, 0.5032, 0.9163], ["O", 0.504, 0.4748, 0.9618], ["O", 0.2688, 0.6422, 0.7713], ["O", 0.3387, 0.5346, 0.7295], ["O", 0.2315, 0.0522, 0.8648], ["Si", 0.5437, 0.7106, 0.8596], ["O", 0.2283, 0.2009, 0.7834], ["O", 0.6186, 0.6994, 0.7623], ["Dy", 0.7074, 0.0329, 0.8763], ["Dy", 0.9864, 0.3556, 0.927], ["Dy", 0.3291, 0.7426, 0.7263], ["O", 0.6715, 0.3326, 0.6378], ["O", 0.3552, 0.7329, 0.642], ["O", 0.0216, 0.5151, 0.9593], ["O", 0.9122, 0.2247, 0.8663], ["N", 0.0826, 0.9782, 0.8141], ["O", 0.8339, 0.8241, 0.7916], ["Si", 0.8424, 0.7988, 0.8732], ["Si", 0.7305, 0.9956, 0.7196], ["Dy", 0.898, 0.8806, 0.6784], ["N", 0.9386, 0.1316, 0.7882], ["O", 0.8225, 0.1915, 0.9621], ["O", 0.4273, 0.165, 0.7398], ["Si", 0.9866, 0.8305, 0.7941], ["Si", 0.5536, 0.9286, 0.8117], ["Dy", 0.3139, 0.0663, 0.6966], ["O", 0.4054, 0.9192, 0.802], ["N", 0.1701, 0.6395, 0.6885], ["O", 0.7356, 0.9928, 0.924], ["O", 0.4594, 0.3279, 0.6998], ["O", 0.1158, 0.3759, 0.6848], ["N", 0.6913, 0.8027, 0.8795], ["O", 0.6479, 0.1725, 0.6827], ["O", 0.0256, 0.3794, 0.8148], ["Si", 0.7346, 0.8586, 0.7719], ["Si", 0.976, 0.2957, 0.782], ["O", 0.621, 0.7796, 0.9641], ["O", 0.465, 0.2089, 0.907], ["Si", 0.2811, 0.5017, 0.7631], ["O", 0.8017, 0.1737, 0.6392], ["O", 0.8746, 0.3532, 0.7718], ["O", 0.5325, 0.7977, 0.8322], ["O", 0.1208, 0.3762, 0.7631], ["Si", 0.6537, 0.4955, 0.9503], ["O", 0.8226, 0.6888, 0.8476], ["Dy", 0.5651, 0.9064, 0.6676], ["Si", 0.5341, 0.3236, 0.7288], ["Si", 0.6807, 0.5554, 0.8357], ["Dy", 0.3996, 0.0256, 0.8463], ["O", 0.298, 0.1283, 0.6401], ["O", 0.6472, 0.8058, 0.6376], ["O", 0.4183, 0.1824, 0.8153], ["O", 0.5339, 0.0473, 0.6374], ["O", 0.0274, 0.487, 0.6426], ["O", 0.5408, 0.0299, 0.9567], ["Si", 0.175, 0.1605, 0.6502], ["Si", 0.2437, 0.7602, 0.6624], ["O", 0.2071, 0.4405, 0.9134], ["Si", 0.6526, 0.6679, 0.6516], ["O", 0.2593, 0.7788, 0.8503], ["O", 0.2789, 0.1546, 0.9611], ["O", 0.67, 0.3653, 0.9611], ["O", 0.6743, 0.7044, 0.6848], ["Dy", 0.3645, 0.3373, 0.8252], ["O", 0.6615, 0.5359, 0.8002], ["O", 0.0203, 0.0294, 0.6407], ["O", 0.0744, 0.9069, 0.7047], ["O", 0.7972, 0.6435, 0.9603], ["O", 0.8005, 0.9351, 0.7415], ["O", 0.9597, 0.6657, 0.7344], ["O", 0.1564, 0.8087, 0.642], ["O", 0.898, 0.3985, 0.6931], ["Dy", 0.3676, 0.3266, 0.9178], ["O", 0.6915, 0.343, 0.726], ["O", 0.1915, 0.1714, 0.6845], ["O", 0.9855, 0.9875, 0.9611], ["O", 0.5484, 0.5798, 0.8432], ["O", 0.3595, 0.8967, 0.682], ["O", 0.181, 0.8481, 0.9576], ["Dy", 0.7641, 0.8189, 0.9321], ["O", 0.5798, 0.4508, 0.7517], ["Si", 0.0766, 0.8254, 0.7338], ["Dy", 0.3192, 0.4173, 0.6873], ["Dy", 0.3608, 0.9954, 0.9243], ["O", 0.6243, 0.0595, 0.8338], ["O", 0.649, 0.4121, 0.85], ["Dy", 0.0203, 0.6778, 0.9278], ["Si", 0.6949, 0.0967, 0.9401], ["O", 0.7782, 0.1577, 0.7269], ["O", 0.913, 0.4806, 0.9054], ["O", 0.1571, 0.4563, 0.8577], ["O", 0.0624, 0.9068, 0.7624], ["O", 0.8998, 0.7663, 0.9027], ["O", 0.952, 0.9601, 0.8647], ["Dy", 0.834, 0.5169, 0.7663], ["Si", 0.0786, 0.1277, 0.7994], ["N", 0.3896, 0.4833, 0.7868], ["Si", 0.5514, 0.5452, 0.7755], ["Si", 0.1234, 0.1314, 0.9497], ["O", 0.2124, 0.3132, 0.6382], ["N", 0.3942, 0.6611, 0.8793], ["O", 0.7251, 0.2006, 0.9129], ["N", 0.1212, 0.2049, 0.8357]]}, "structure_after_r2scan": {"lattice_angstrom": [[9.567, 5.524, 0.0], [-9.567, 5.524, 0.0], [0.0, 0.0, 46.676]], "sites_fractional": [["Ga", 0.0055, 0.4984, 0.6045], ["Ga", 0.1681, 0.8315, 0.603], ["Ga", 0.0022, 0.0018, 0.6006], ["Ga", 0.1715, 0.3338, 0.601], ["Ga", 0.3364, 0.6758, 0.603], ["Ga", 0.3339, 0.1617, 0.6008], ["Ga", 0.4973, 0.499, 0.6017], ["Ga", 0.6666, 0.8313, 0.5984], ["Ga", 0.5055, 0.0064, 0.5984], ["Ga", 0.6699, 0.3394, 0.5991], ["Ga", 0.8352, 0.6698, 0.6016], ["Ga", 0.8349, 0.1695, 0.6004], ["N", 0.1674, 0.6658, 0.5882], ["N", 0.3334, 0.9964, 0.5872], ["N", 0.1684, 0.1656, 0.5863], ["N", 0.3351, 0.507, 0.5888], ["N", 0.5024, 0.8368, 0.5868], ["N", 0.4977, 0.3334, 0.5879], ["N", 0.6661, 0.6631, 0.5865], ["N", 0.8349, 0.0007, 0.5878], ["N", 0.671, 0.1727, 0.5851], ["N", 0.8415, 0.506, 0.5886], ["N", 0.0029, 0.835, 0.5884], ["N", 0.0044, 0.3334, 0.588], ["Ga", 0.1666, 0.6662, 0.5465], ["Ga", 0.3325, 0.999, 0.5455], ["Ga", 0.1669, 0.1667, 0.5452], ["Ga", 0.3336, 0.5016, 0.5463], ["Ga", 0.4993, 0.8332, 0.5452], ["Ga", 0.4992, 0.3333, 0.5457], ["Ga", 0.6666, 0.6654, 0.5452], ["Ga", 0.834, 0.0008, 0.5455], ["Ga", 0.6674, 0.1675, 0.5444], ["Ga", 0.8358, 0.5016, 0.5462], ["Ga", 0.0008, 0.8335, 0.5461], ["Ga", 0.0009, 0.3341, 0.5461], ["N", 0.0, 0.5, 0.5318], ["N", 0.1667, 0.8333, 0.5318], ["N", 0.0, 0.0, 0.5318], ["N", 0.1667, 0.3333, 0.5318], ["N", 0.3333, 0.6667, 0.5318], ["N", 0.3333, 0.1667, 0.5318], ["N", 0.5, 0.5, 0.5318], ["N", 0.6667, 0.8333, 0.5318], ["N", 0.5, 0.0, 0.5318], ["N", 0.6667, 0.3333, 0.5318], ["N", 0.8333, 0.6667, 0.5318], ["N", 0.8333, 0.1667, 0.5318], ["Ga", 0.0, 0.5, 0.4898], ["Ga", 0.1667, 0.8333, 0.4898], ["Ga", 0.0, 0.0, 0.4898], ["Ga", 0.1667, 0.3333, 0.4898], ["Ga", 0.3333, 0.6667, 0.4898], ["Ga", 0.3333, 0.1667, 0.4898], ["Ga", 0.5, 0.5, 0.4898], ["Ga", 0.6667, 0.8333, 0.4898], ["Ga", 0.5, 0.0, 0.4898], ["Ga", 0.6667, 0.3333, 0.4898], ["Ga", 0.8333, 0.6667, 0.4898], ["Ga", 0.8333, 0.1667, 0.4898], ["N", 0.1667, 0.6667, 0.4761], ["N", 0.3333, 1.0, 0.4761], ["N", 0.1667, 0.1667, 0.4761], ["N", 0.3333, 0.5, 0.4761], ["N", 0.5, 0.8333, 0.4761], ["N", 0.5, 0.3333, 0.4761], ["N", 0.6667, 0.6667, 0.4761], ["N", 0.8333, 1.0, 0.4761], ["N", 0.6667, 0.1667, 0.4761], ["N", 0.8333, 0.5, 0.4761], ["N", 0.0, 0.8333, 0.4761], ["N", 1.0, 0.3333, 0.4761], ["Ga", 0.1667, 0.6667, 0.4342], ["Ga", 0.3333, 1.0, 0.4342], ["Ga", 0.1667, 0.1667, 0.4342], ["Ga", 0.3333, 0.5, 0.4342], ["Ga", 0.5, 0.8333, 0.4342], ["Ga", 0.5, 0.3333, 0.4342], ["Ga", 0.6667, 0.6667, 0.4342], ["Ga", 0.8333, 1.0, 0.4342], ["Ga", 0.6667, 0.1667, 0.4342], ["Ga", 0.8333, 0.5, 0.4342], ["Ga", 0.0, 0.8333, 0.4342], ["Ga", 1.0, 0.3333, 0.4342], ["N", 0.0, 0.5, 0.4205], ["N", 0.1667, 0.8333, 0.4205], ["N", 0.0, 0.0, 0.4205], ["N", 0.1667, 0.3333, 0.4205], ["N", 0.3333, 0.6667, 0.4205], ["N", 0.3333, 0.1667, 0.4205], ["N", 0.5, 0.5, 0.4205], ["N", 0.6667, 0.8333, 0.4205], ["N", 0.5, 0.0, 0.4205], ["N", 0.6667, 0.3333, 0.4205], ["N", 0.8333, 0.6667, 0.4205], ["N", 0.8333, 0.1667, 0.4205], ["Ga", 0.0, 0.5, 0.3785], ["Ga", 0.1667, 0.8333, 0.3785], ["Ga", 0.0, 0.0, 0.3785], ["Ga", 0.1667, 0.3333, 0.3785], ["Ga", 0.3333, 0.6667, 0.3785], ["Ga", 0.3333, 0.1667, 0.3785], ["Ga", 0.5, 0.5, 0.3785], ["Ga", 0.6667, 0.8333, 0.3785], ["Ga", 0.5, 0.0, 0.3785], ["Ga", 0.6667, 0.3333, 0.3785], ["Ga", 0.8333, 0.6667, 0.3785], ["Ga", 0.8333, 0.1667, 0.3785], ["N", 0.1667, 0.6667, 0.3648], ["N", 0.3333, 1.0, 0.3648], ["N", 0.1667, 0.1667, 0.3648], ["N", 0.3333, 0.5, 0.3648], ["N", 0.5, 0.8333, 0.3648], ["N", 0.5, 0.3333, 0.3648], ["N", 0.6667, 0.6667, 0.3648], ["N", 0.8333, 1.0, 0.3648], ["N", 0.6667, 0.1667, 0.3648], ["N", 0.8333, 0.5, 0.3648], ["N", 0.0, 0.8333, 0.3648], ["N", 1.0, 0.3333, 0.3648], ["H", 0.3333, 1.0, 0.343], ["H", 0.1667, 0.1667, 0.343], ["H", 0.3333, 0.5, 0.343], ["H", 0.5, 0.8333, 0.343], ["H", 0.6667, 0.6667, 0.343], ["H", 0.6667, 0.1667, 0.343], ["H", 0.8333, 0.5, 0.343], ["H", 0.0, 0.8333, 0.343], ["H", 1.0, 0.3333, 0.343], ["Ga", 0.001, 0.5012, 0.9979], ["Ga", 0.1693, 0.8375, 0.9964], ["Ga", 0.9921, 0.9936, 0.0012], ["Ga", 0.1573, 0.3241, 0.0002], ["Ga", 0.3318, 0.6676, 0.0052], ["Ga", 0.3275, 0.1659, 0.9998], ["Ga", 0.4979, 0.4984, 0.0005], ["Ga", 0.6594, 0.8252, 0.0002], ["Ga", 0.5049, 0.005, 0.9979], ["Ga", 0.6664, 0.3342, 1.0], ["Ga", 0.8295, 0.6633, 0.001], ["Ga", 0.8335, 0.1691, 0.001], ["N", 0.1661, 0.6697, 0.0132], ["N", 0.3368, 0.0021, 0.012], ["N", 0.1605, 0.1611, 0.0151], ["N", 0.3282, 0.4965, 0.0124], ["N", 0.497, 0.8366, 0.0137], ["N", 0.4958, 0.3296, 0.014], ["N", 0.6638, 0.6617, 0.0153], ["N", 0.8268, 0.9973, 0.0135], ["N", 0.6655, 0.1681, 0.0137], ["N", 0.8351, 0.4996, 0.0137], ["N", 0.9989, 0.8297, 0.0129], ["N", 0.999, 0.3355, 0.014], ["Ga", 0.1647, 0.6673, 0.0554], ["Ga", 0.334, 0.0002, 0.0544], ["Ga", 0.1662, 0.1657, 0.056], ["Ga", 0.3327, 0.4982, 0.0558], ["Ga", 0.5009, 0.8356, 0.056], ["Ga", 0.4995, 0.3321, 0.0554], ["Ga", 0.6668, 0.666, 0.0562], ["Ga", 0.8328, 0.9999, 0.0555], ["Ga", 0.666, 0.167, 0.0554], ["Ga", 0.8337, 0.4998, 0.0553], ["Ga", 0.0002, 0.8326, 0.0551], ["Ga", 0.9999, 0.3342, 0.0555], ["N", 0.0, 0.5, 0.0694], ["N", 0.1667, 0.8333, 0.0694], ["N", 0.0, 0.0, 0.0694], ["N", 0.1667, 0.3333, 0.0694], ["N", 0.3333, 0.6667, 0.0694], ["N", 0.3333, 0.1667, 0.0694], ["N", 0.5, 0.5, 0.0694], ["N", 0.6667, 0.8333, 0.0694], ["N", 0.5, 0.0, 0.0694], ["N", 0.6667, 0.3333, 0.0694], ["N", 0.8333, 0.6667, 0.0694], ["N", 0.8333, 0.1667, 0.0694], ["Ga", 0.0, 0.5, 0.1113], ["Ga", 0.1667, 0.8333, 0.1113], ["Ga", 0.0, 0.0, 0.1113], ["Ga", 0.1667, 0.3333, 0.1113], ["Ga", 0.3333, 0.6667, 0.1113], ["Ga", 0.3333, 0.1667, 0.1113], ["Ga", 0.5, 0.5, 0.1113], ["Ga", 0.6667, 0.8333, 0.1113], ["Ga", 0.5, 0.0, 0.1113], ["Ga", 0.6667, 0.3333, 0.1113], ["Ga", 0.8333, 0.6667, 0.1113], ["Ga", 0.8333, 0.1667, 0.1113], ["N", 0.1667, 0.6667, 0.125], ["N", 0.3333, 1.0, 0.125], ["N", 0.1667, 0.1667, 0.125], ["N", 0.3333, 0.5, 0.125], ["N", 0.5, 0.8333, 0.125], ["N", 0.5, 0.3333, 0.125], ["N", 0.6667, 0.6667, 0.125], ["N", 0.8333, 1.0, 0.125], ["N", 0.6667, 0.1667, 0.125], ["N", 0.8333, 0.5, 0.125], ["N", 0.0, 0.8333, 0.125], ["N", 1.0, 0.3333, 0.125], ["Ga", 0.1667, 0.6667, 0.1669], ["Ga", 0.3333, 1.0, 0.1669], ["Ga", 0.1667, 0.1667, 0.1669], ["Ga", 0.3333, 0.5, 0.1669], ["Ga", 0.5, 0.8333, 0.1669], ["Ga", 0.5, 0.3333, 0.1669], ["Ga", 0.6667, 0.6667, 0.1669], ["Ga", 0.8333, 1.0, 0.1669], ["Ga", 0.6667, 0.1667, 0.1669], ["Ga", 0.8333, 0.5, 0.1669], ["Ga", 0.0, 0.8333, 0.1669], ["Ga", 1.0, 0.3333, 0.1669], ["N", 0.0, 0.5, 0.1806], ["N", 0.1667, 0.8333, 0.1806], ["N", 0.0, 0.0, 0.1806], ["N", 0.1667, 0.3333, 0.1806], ["N", 0.3333, 0.6667, 0.1806], ["N", 0.3333, 0.1667, 0.1806], ["N", 0.5, 0.5, 0.1806], ["N", 0.6667, 0.8333, 0.1806], ["N", 0.5, 0.0, 0.1806], ["N", 0.6667, 0.3333, 0.1806], ["N", 0.8333, 0.6667, 0.1806], ["N", 0.8333, 0.1667, 0.1806], ["Ga", 0.0, 0.5, 0.2226], ["Ga", 0.1667, 0.8333, 0.2226], ["Ga", 0.0, 0.0, 0.2226], ["Ga", 0.1667, 0.3333, 0.2226], ["Ga", 0.3333, 0.6667, 0.2226], ["Ga", 0.3333, 0.1667, 0.2226], ["Ga", 0.5, 0.5, 0.2226], ["Ga", 0.6667, 0.8333, 0.2226], ["Ga", 0.5, 0.0, 0.2226], ["Ga", 0.6667, 0.3333, 0.2226], ["Ga", 0.8333, 0.6667, 0.2226], ["Ga", 0.8333, 0.1667, 0.2226], ["N", 0.1667, 0.6667, 0.2363], ["N", 0.3333, 1.0, 0.2363], ["N", 0.1667, 0.1667, 0.2363], ["N", 0.3333, 0.5, 0.2363], ["N", 0.5, 0.8333, 0.2363], ["N", 0.5, 0.3333, 0.2363], ["N", 0.6667, 0.6667, 0.2363], ["N", 0.8333, 1.0, 0.2363], ["N", 0.6667, 0.1667, 0.2363], ["N", 0.8333, 0.5, 0.2363], ["N", 0.0, 0.8333, 0.2363], ["N", 1.0, 0.3333, 0.2363], ["H", 0.3333, 1.0, 0.2581], ["H", 0.1667, 0.1667, 0.2581], ["H", 0.3333, 0.5, 0.2581], ["H", 0.5, 0.8333, 0.2581], ["H", 0.6667, 0.6667, 0.2581], ["H", 0.6667, 0.1667, 0.2581], ["H", 0.8333, 0.5, 0.2581], ["H", 0.0, 0.8333, 0.2581], ["H", 1.0, 0.3333, 0.2581], ["N", 0.474, 0.9521, 0.8877], ["Si", 0.1064, 0.0473, 0.8494], ["Si", 0.6768, 0.1943, 0.6483], ["O", 0.7882, 0.9867, 0.6878], ["Dy", 0.6931, 0.364, 0.8937], ["O", 0.2278, 0.761, 0.907], ["O", 0.2473, 0.8804, 0.737], ["O", 0.5632, 0.8945, 0.7168], ["O", 0.8085, 0.6939, 0.6405], ["O", 0.5139, 0.5234, 0.6419], ["O", 0.1485, 0.1487, 0.9162], ["O", 0.6465, 0.9194, 0.7853], ["O", 0.1176, 0.2687, 0.9623], ["Dy", 0.3116, 0.053, 0.7794], ["Dy", 0.1732, 0.6487, 0.8128], ["Si", 0.046, 0.3061, 0.8441], ["Si", 0.0581, 0.4711, 0.6766], ["O", 0.3499, 0.3942, 0.8753], ["Si", 0.278, 0.4887, 0.8826], ["Si", 0.7712, 0.2692, 0.7077], ["N", 0.0035, 0.6856, 0.7986], ["Si", 0.3419, 0.7851, 0.8818], ["O", 0.6377, 0.5043, 0.9163], ["O", 0.5045, 0.4729, 0.9617], ["O", 0.2747, 0.642, 0.7707], ["O", 0.3454, 0.5338, 0.7292], ["O", 0.2369, 0.0555, 0.8656], ["Si", 0.5462, 0.7094, 0.8601], ["O", 0.2342, 0.2008, 0.7841], ["O", 0.6282, 0.6962, 0.7618], ["Dy", 0.715, 0.0352, 0.8759], ["Dy", 0.988, 0.3572, 0.927], ["Dy", 0.331, 0.7402, 0.7262], ["O", 0.6731, 0.3293, 0.6381], ["O", 0.3584, 0.7332, 0.6419], ["O", 0.0243, 0.5171, 0.9594], ["O", 0.9159, 0.2295, 0.8655], ["N", 0.0879, 0.9791, 0.8151], ["O", 0.8394, 0.8241, 0.7924], ["Si", 0.8467, 0.8022, 0.8734], ["Si", 0.7342, 0.9924, 0.72], ["Dy", 0.8993, 0.8755, 0.679], ["N", 0.9452, 0.1328, 0.788], ["O", 0.825, 0.1924, 0.9621], ["O", 0.4343, 0.1613, 0.7409], ["Si", 0.9924, 0.8313, 0.7951], ["Si", 0.555, 0.9241, 0.812], ["Dy", 0.3147, 0.0619, 0.6988], ["O", 0.4054, 0.9133, 0.8025], ["N", 0.1735, 0.6375, 0.6884], ["O", 0.7397, 0.9923, 0.9244], ["O", 0.4628, 0.3224, 0.701], ["O", 0.1218, 0.3737, 0.6843], ["N", 0.6944, 0.8031, 0.8799], ["O", 0.6538, 0.1686, 0.683], ["O", 0.0377, 0.3838, 0.8141], ["Si", 0.7395, 0.8556, 0.7722], ["Si", 0.9852, 0.2974, 0.7816], ["O", 0.6161, 0.7747, 0.9641], ["O", 0.469, 0.2106, 0.9076], ["Si", 0.2882, 0.5016, 0.7629], ["O", 0.8064, 0.1735, 0.639], ["O", 0.8842, 0.355, 0.7711], ["O", 0.5335, 0.7934, 0.8325], ["O", 0.1288, 0.3751, 0.7623], ["Si", 0.6551, 0.4953, 0.9502], ["O", 0.8269, 0.6937, 0.8475], ["Dy", 0.5671, 0.9048, 0.6681], ["Si", 0.5406, 0.3197, 0.7297], ["Si", 0.6855, 0.5568, 0.8364], ["Dy", 0.4027, 0.0248, 0.8466], ["O", 0.2991, 0.1241, 0.6397], ["O", 0.6489, 0.8029, 0.6379], ["O", 0.4265, 0.1831, 0.8155], ["O", 0.5391, 0.0453, 0.6374], ["O", 0.0337, 0.4856, 0.6422], ["O", 0.5439, 0.0308, 0.9566], ["Si", 0.178, 0.1571, 0.6506], ["Si", 0.2464, 0.759, 0.6625], ["O", 0.207, 0.442, 0.9136], ["Si", 0.6541, 0.6644, 0.6518], ["O", 0.266, 0.7821, 0.851], ["O", 0.2798, 0.1541, 0.9611], ["O", 0.6718, 0.3651, 0.9609], ["O", 0.6754, 0.699, 0.685], ["Dy", 0.369, 0.3359, 0.8252], ["O", 0.6655, 0.5353, 0.8011], ["O", 0.0223, 0.0256, 0.6412], ["O", 0.0755, 0.9058, 0.7055], ["O", 0.7975, 0.6434, 0.9606], ["O", 0.805, 0.9324, 0.7418], ["O", 0.9604, 0.665, 0.7351], ["O", 0.158, 0.806, 0.642], ["O", 0.9028, 0.3949, 0.6926], ["Dy", 0.369, 0.3259, 0.9178], ["O", 0.6977, 0.3406, 0.7261], ["O", 0.1972, 0.1696, 0.6848], ["O", 0.9862, 0.9882, 0.9609], ["O", 0.5518, 0.578, 0.8443], ["O", 0.3622, 0.8961, 0.6819], ["O", 0.1846, 0.849, 0.9579], ["Dy", 0.7596, 0.8137, 0.9316], ["O", 0.5857, 0.4459, 0.7528], ["Si", 0.0778, 0.8247, 0.7348], ["Dy", 0.3248, 0.414, 0.6882], ["Dy", 0.3648, 0.9958, 0.9242], ["O", 0.626, 0.0558, 0.8339], ["O", 0.6587, 0.4153, 0.8507], ["Dy", 0.0249, 0.6811, 0.9274], ["Si", 0.6982, 0.0966, 0.9399], ["O", 0.7844, 0.1551, 0.7271], ["O", 0.9148, 0.4821, 0.906], ["O", 0.1626, 0.4597, 0.8577], ["O", 0.0675, 0.908, 0.7633], ["O", 0.9036, 0.7684, 0.9029], ["O", 0.9557, 0.9639, 0.8653], ["Dy", 0.8401, 0.5167, 0.7676], ["Si", 0.0833, 0.1289, 0.8], ["N", 0.3959, 0.4845, 0.7869], ["Si", 0.5577, 0.5436, 0.7759], ["Si", 0.1247, 0.1317, 0.9495], ["O", 0.2146, 0.3088, 0.6381], ["N", 0.3982, 0.6621, 0.88], ["O", 0.7292, 0.1996, 0.9126], ["N", 0.1259, 0.2067, 0.8361]]}, "definitions": "The barrier for holes is the channel's valence edge less the insulator's, and that for electrons is the insulator's conduction edge less the channel's. By our own rule, the glass's valence edge passes over one filled level for every 20 anions, which in oxides usually puts it 0.2 to 0.7 eV under the highest, and with nitrogen can put it further. Its conduction edge passes over up to as many empty levels that are spread over fewer than ten atoms.", "run_times": ["r²SCAN and HSE06 on the channel's crystal in our DFT code (4 atoms): 11 s on 16 vCPUs (Intel Xeon).", "melt, quench and vibrations of the glass with PET-MAD, 6 runs (109 atoms): 2,090 to 2,168 s each on 4 vCPUs (AMD EPYC).", "r²SCAN relaxation of the glass in our DFT code, 6 runs (109 atoms): 207 to 809 s each on 16 vCPUs (AMD EPYC, Intel Xeon).", "levels of the glass in our DFT code, once with HSE06 and twice with dielectric-dependent PBE0, 6 runs (109 atoms): 209 to 1,021 s each on 16 vCPUs (AMD EPYC, Intel Xeon).", "melt and quench of the insulator on the channel with PET-MAD, 10 runs (293 atoms): 909 to 2,349 s each on 16 vCPUs (AMD EPYC, Intel Xeon).", "r²SCAN relaxation of the stack in our DFT code, 10 runs (383 atoms): 430 to 835 s each on 16 vCPUs (AMD EPYC, Intel Xeon)."]}